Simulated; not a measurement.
{"formula": "PuO2(IO3)2", "space_group": "P2_1/c", "property": "relaxed structure and formation energy", "method": {"name": "r²SCAN+rVV10", "program": "dft", "known_error": "On compounds of Pa to Cm in our tests, with or without rVV10, it missed over 50 measured formation enthalpies by 0.07 to 0.08 eV per atom and 147 volumes by 2.2% on average."}, "notes": ["The values with spin–orbit coupling rest on a further run, with no atom moved and the spins started along c. All the others leave it out. With Pa to Cm we haven't tested the coupling's effect on the formation energy against measurement, and it can differ much between functionals and between programs.", "The hull is built from a list of measured and predicted phases of these elements, in the same method. Most of those were relaxed by a learned potential and then loosely by DFT, which in a few left the potential's cell as it was.", "In our tests the cohesive energies of Th to Cm missed by up to 1 eV per atom.", "The density takes Pu's mass number as 244.", "A label such as O1 counts that element's sites, in the structure's order.", "The formation energy is relative to distorted δ-Pu (not its usual form, antiferromagnetic in r²SCAN+rVV10, unlike the real metal), solid I₂ and O₂ molecules.", "Our list of phases has no other structure of this formula, so none was compared.", "A partly filled 5f shell has several states in r²SCAN, and a calculation can end in one that is up to 0.1 eV per atom above the lowest, with another gap and another ranking of the magnetic orders.", "The moments on plutonium are the spins alone, without the orbital moment, which opposes the spin and is usually as large or larger. The real moments on plutonium, and their order, may be quite different, or they may vanish.", "Plutonium has no stable isotope, so this crystal is radioactive.", "r²SCAN+rVV10 can choose the wrong magnetic order, or give one to a crystal that really has none."], "caution": "Some of these results are doubtful; see the notes after them.", "structure": {"cell": {"a": 4.203, "b": 16.929, "c": 5.49, "beta": 118.68}, "sites": [["Pu", "2a", 0, 0, 0], ["I", "4e", 0.4131, 0.1635, 0.7509], ["O", "4e", 0.1533, 0.6328, 0.7255], ["O", "4e", 0.1839, 0.0499, 0.3177], ["O", "4e", 0.4262, 0.0643, 0.9002], ["O", "4e", 0.4133, 0.7189, 0.4314]], "relaxed_in": "r²SCAN+rVV10", "before_relaxation": {"source": "a guess, made by putting other elements into another crystal's structure, and relaxing or resizing it with learned potentials", "space_group": "P2_1/c", "cell": {"a": 4.249, "b": 16.741, "c": 5.875, "beta": 116.17}, "sites": [["Pu", "2a", 0, 0, 0], ["I", "4e", 0.418, 0.1605, 0.7367], ["O", "4e", 0.1492, 0.6312, 0.7339], ["O", "4e", 0.1802, 0.0499, 0.2941], ["O", "4e", 0.4314, 0.0633, 0.8915], ["O", "4e", 0.4506, 0.7254, 0.4958]]}}, "values": {"formation_energy_eV_per_atom": -1.227, "energy_above_hull_meV_per_atom": 0, "cohesive_energy_eV_per_atom": 3.9, "band_gap_eV": 1.44, "gap_is_direct": false, "least_direct_gap_eV": 1.5, "density_g_per_cm3": 6.06, "volume_Å3_per_atom": 15.58, "magnetic_order": "ferromagnetic", "kind_of_order_is_decided_in_this_method": false, "net_moment_μB_per_formula_unit": 2.0, "formation_energy_with_spin_orbit_eV_per_atom": -1.243, "band_gap_with_spin_orbit_eV": 1.4, "dimensions_of_bonding": 3, "is_polar": false, "nearest_neighbours_Å": {"Pu–O": 1.75, "I–O": 1.8}, "neighbours": {"Pu": "8 O (2 at 1.75 and 6 at 2.37 to 2.50 Å, the nearest two 180° apart) [distorted PuO₈ hexagonal bipyramid]", "I": "5 O (3 at 1.80 to 1.86 and 2 at 2.49 to 2.50 Å) [IO₃ trigonal pyramid]", "O1": "1 I at 1.84 Å and 1 Pu at 2.50 Å", "O2": "1 Pu at 1.75 Å", "O3": "1 I at 1.86 Å and 2 Pu at 2.37 and 2.46 Å", "O4": "2 I at 1.80 and 2.49 Å (138° apart)"}, "lowest_mixture_of_other_formulas": [{"formula": "Pu(IO3)4", "space_group": "P4_2/n", "share_of_atoms": 0.773, "formation_energy_eV_per_atom": -0.912, "structure_is_from": "the Materials Project"}, {"formula": "PuO2", "space_group": "Fm-3m", "share_of_atoms": 0.136, "formation_energy_eV_per_atom": -3.627, "structure_is_from": "the Materials Project"}, {"formula": "O2", "space_group": "C2/m", "share_of_atoms": 0.091, "formation_energy_eV_per_atom": -0.068, "structure_is_from": "the Materials Project"}], "energy_above_that_mixture_meV_per_atom": -22}, "notes_on_the_results": {"notes": ["DFT reaches this structure both by itself and after a learned potential has taken the relaxation's first steps. No distortion of lower symmetry was looked for, except any that an order of spins or orbitals brings, so the crystal may be unstable against one.", "Through its 8 O, Pu shares edges with 2 Pu and 4 I. Through its 5 O, I shares edges with 2 Pu, and corners with 4 I (I–O–I 138 to 151°).", "The magnetic order is undecided, since the lowest states are too close to rank with confidence.", "The band gap is indirect, from the zone-boundary point k = (0.5, 0, 0) to the zone-boundary point k = (0, 0, 0.5). Both edges of the gap belong to the majority spin. The least direct gap within one spin lies at the zone-boundary point k = (0, 0.5, 0.5). r²SCAN puts the filled 5f levels of plutonium too high and the empty ones too low, so the real gap may be much wider than r²SCAN's, as it was by 1.5 to 2 eV in our tests of three dioxides. Here k is in the reciprocal axes of the conventional cell."]}, "run_times": {"relaxation_and_ground_state": ["The learned potential PET-OMat, first guess at the structure, which DFT may not use (22 atoms): 12 s on 4 vCPUs (AMD EPYC).", "r²SCAN+rVV10 single point, 41 runs (spin-polarised): from 17 s (22 atoms, 48 k-points, light settings) to 7.0 min (44 atoms, 48 k-points, light settings) on 16 vCPUs, summing to 1.9 h.", "r²SCAN+rVV10 single point (22 atoms, 30 k-points, light settings): 2.1 min on 4 vCPUs (Intel Xeon).", "r²SCAN+rVV10 single point (44 atoms, 48 k-points, spin-polarised, light settings): 7.0 min on 32 vCPUs (Intel Xeon).", "r²SCAN+rVV10 relaxation, 6 runs (22 atoms, spin-polarised): from 78 s (20 k-points, 2 steps) to 22 min (24 k-points, 17 steps) on 16 vCPUs, summing to 50 min.", "r²SCAN+rVV10 relaxation, with its SCF unconverged, 2 runs (22 atoms, spin-polarised): 70 s (24 k-points) and 2.5 min (20 k-points, 3 steps) on 16 vCPUs (AMD EPYC).", "r²SCAN+rVV10 single point with band energies, 3 runs (22 atoms, spin-polarised): from 72 s (140 k-points, bands at 81 k-points) to 2.9 min (140 k-points, bands at 26 k-points) on 16 vCPUs, summing to 5.7 min.", "r²SCAN+rVV10+SOC single point with band energies (22 atoms, 20 k-points, bands at 18 k-points): 5.8 min on 16 vCPUs (Intel Xeon).", "Together these used 52 vCPU-hours."]}}